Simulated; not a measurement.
{"material": "Fm-3m Pd(111) on P-3m1 Ta₂C(01-11)", "family": "joints between two conductors", "design": {"substrate": "Ta2C", "film": "Pd", "fit": 1}, "method": "One abrupt interface between two stoichiometric slabs in vacuum, at 0 K, with the film strained to the substrate. Indices are on the axes of each space group's standard setting. Each crystal was relaxed beforehand in r²SCAN+rVV10 in VASP. The learned potential PET-MAD ranked its faces and endings, and with D3 chose the arrangement, and but for magnetic metals and some other magnets set the film's thinning and inner displacements and each slab's far face, which DFT holds as they are. r²SCAN+rVV10 in our DFT code (PAW, 480 eV, dipole correction) relaxed up to 6 Å on each side of the interface, and the same atoms of each slab alone, for up to three pairs of endings. The values are those of the pair with the highest work of separation less the cost of its two cuts, which is the potential's less what the bare slabs gain in DFT.", "check_against_measurements": {"summary": "The works were compared with published values for 30 pairs. The 6 pairs of solid elements, whose values rest on estimated surface energies, were 0.27 J/m² off (root mean square), but the 24 of a metal on a carbide, nitride or boride, mostly measured as liquid drops and then raised by 28% (the median by which the solid metals' calculated surface energies exceed their liquids' measured surface tensions), were 1.3 J/m² too high on average, and their differences hardly beat predicting none (1.15 against 1.26 J/m²). The work functions of 41 faces, nearly all of elements, were 0.31 eV off, and 0.11 eV too low on average. Works between other compounds, and the distance, are unchecked. About a fifth of the library was added after this comparison: most of its magnets, ordered alloys and semimetals, every crystal of over 24 atoms, and those with Pr, Nd or a noble gas.", "properties": {"work of separation": {"bar": "missed, with an error in a change of 1.18 J/m², against a bar of 0.45 and 1.44 for predicting no change", "least_change_taken_as_resolved": "1.45 J/m²"}, "contact potential": {"bar": "missed, with an error in a change of 0.41 eV, against a bar of 0.30 and 0.82 for predicting no change", "least_change_taken_as_resolved": "0.45 eV"}}}, "warnings": ["Nothing tests how far the two crystals would react in time, or whether this interface could be grown. Other faces, endings or oxygen contents can give very different values."], "substrate": {"formula": "Ta2C", "space_group": "P-3m1", "lattice_lengths_A": [3.103, 3.103, 4.935], "face": "(01-11)", "cells_in_the_ending": 1, "outer_planes_before_relaxing": "TaC, Ta at 0.4 Å, TaC at 2.5 Å, Ta at 2.7 Å", "on_the_relaxed_bare_face": "each element's outermost atom lies at a depth of 0.0 Å for C and 0.1 Å for Ta", "bare_work_function_eV": 4.58}, "film": {"formula": "Pd", "space_group": "Fm-3m", "lattice_lengths_A": [3.897, 3.897, 3.897], "face": "(111)", "cells_in_the_ending": 1, "outer_planes_before_relaxing": "Pd, Pd at 2.3 Å", "note": "The lattice lengths are the unstrained crystal's, and the bare levels the strained film's.", "bare_work_function_eV": 5.33}, "fit": "8 cells of Pd(111) on 3 of Ta₂C(01-11), with [21-3] along [10-1-1], in 52.3 Å² and 93 atoms; the film is strained by +1.9% and −2.5% in the plane and +0.5% along its normal", "values": {"work_of_separation_J_per_m2": 4.35, "shortest_distance_across_A": 2.27, "contact_potential_eV": 0.76}, "standard_errors": {}, "definitions": {"work_of_separation_J_per_m2": "The energy to part the interface into two relaxed slabs, with the film still strained.", "shortest_distance_across_A": "The shortest distance between an atom of the substrate and one of the film.", "contact_potential_eV": "The film's work function less the substrate's, on the bare faces that join."}, "search": ["the learned potential PET-MAD, with D3's dispersion, relaxed 32 placings, and has a work of separation of 4.60 J/m² for this one", "Ta₂C ends, before relaxing and in one cell of its face, in TaC, Ta at 0.4 Å, TaC at 2.5 Å, Ta at 2.7 Å"], "other_endings": [], "bonding": "shortest distance across 2.27 Å (Pd–C, the film's atom first); contacts within 1.17 times their covalent radii and 0.7 Å of both atoms' shortest: Pd–C 3.8 per nm² at 2.27–2.45 Å, Pd–Ta 28.7 per nm² at 2.44–3.14 Å", "structure": {"cell_A": [[4.654, 5.619, 0.0], [-4.654, 5.619, 0.0], [0.0, 0.0, 38.4]], "symbols": "Ta C Ta Ta C Ta Ta C Ta Ta C Ta Ta C Ta Ta C Ta Ta C Ta Ta C Ta Ta C Ta Ta C Ta Ta C Ta Ta C Ta Ta C Ta Ta C Ta Ta C Ta Pd Pd Pd Pd Pd Pd Pd Pd Pd Pd Pd Pd Pd Pd Pd Pd Pd Pd Pd Pd Pd Pd Pd Pd Pd Pd Pd Pd Pd Pd Pd Pd Pd Pd Pd Pd Pd Pd Pd Pd Pd Pd Pd Pd Pd Pd Pd Pd", "substrate_atoms": 45, "positions_from_the_learned_potential_A": [[1.55, 6.68, 7.7], [-3.1, 5.23, 7.66], [-0.0, 9.36, 7.96], [-3.1, 5.38, 9.96], [-0.0, 9.48, 10.08], [1.55, 7.95, 10.26], [-0.0, 9.72, 12.26], [1.55, 8.19, 12.45], [-0.0, 6.66, 12.64], [1.56, 8.42, 14.64], [0.0, 6.89, 14.84], [0.0, 10.98, 14.96], [0.01, 7.05, 17.03], [-1.54, 5.56, 17.12], [-3.09, 4.11, 17.29], [-1.55, 6.68, 7.7], [3.1, 5.23, 7.66], [1.55, 3.74, 7.96], [3.1, 5.38, 9.96], [1.55, 3.86, 10.08], [-1.55, 7.95, 10.26], [1.55, 4.1, 12.26], [-1.55, 8.19, 12.45], [-3.1, 6.66, 12.64], [-1.55, 8.42, 14.65], [-3.1, 6.89, 14.84], [1.55, 5.36, 14.95], [-3.1, 7.05, 17.05], [-0.01, 11.16, 17.16], [3.09, 4.07, 17.35], [0.0, 1.06, 7.7], [0.0, 5.23, 7.66], [-1.55, 3.74, 7.96], [0.0, 5.38, 9.96], [-1.55, 3.86, 10.08], [-0.0, 2.33, 10.26], [-1.55, 4.1, 12.26], [-0.0, 2.57, 12.45], [3.1, 6.66, 12.64], [-0.0, 2.79, 14.64], [3.1, 6.88, 14.84], [-1.55, 5.36, 14.95], [3.09, 7.04, 17.02], [1.55, 5.54, 17.15], [-0.0, 4.09, 17.26], [-0.18, 9.86, 30.74], [-3.22, 4.24, 28.48], [-1.6, 4.24, 26.25], [0.02, 9.85, 24.03], [-3.04, 4.23, 21.73], [-3.78, 5.66, 19.45], [2.14, 8.45, 30.74], [-0.9, 2.83, 28.48], [0.72, 2.83, 26.25], [-2.31, 2.83, 24.0], [-0.68, 2.86, 21.77], [-1.44, 4.21, 19.48], [2.14, 2.84, 30.74], [-0.9, 8.45, 28.48], [0.72, 8.45, 26.25], [-2.31, 8.44, 24.02], [-0.67, 8.39, 21.81], [3.29, 4.24, 19.77], [-0.18, 7.05, 30.74], [1.43, 7.05, 28.48], [3.05, 7.04, 26.25], [0.02, 7.02, 24.02], [1.64, 7.03, 21.75], [0.87, 8.38, 19.39], [2.14, 5.64, 30.74], [3.76, 5.64, 28.48], [-3.93, 5.64, 26.25], [2.35, 5.64, 24.04], [3.99, 5.68, 21.86], [3.27, 7.08, 19.54], [-2.51, 5.64, 30.74], [-0.9, 5.64, 28.48], [0.72, 5.64, 26.25], [-2.31, 5.64, 23.99], [-0.7, 5.64, 21.69], [-1.44, 7.04, 19.35], [-0.18, 4.24, 30.74], [1.43, 4.24, 28.48], [3.05, 4.24, 26.25], [0.01, 4.25, 24.02], [1.61, 4.24, 21.8], [0.96, 5.64, 19.38], [-0.18, 1.43, 30.74], [-3.22, 7.05, 28.48], [-1.6, 7.04, 26.25], [0.03, 1.45, 24.03], [-3.01, 7.06, 21.72], [0.95, 2.84, 19.37]], "relaxed_positions_A": [[1.55, 6.68, 7.7], [-3.1, 5.23, 7.66], [-0.0, 9.36, 7.96], [-3.1, 5.38, 9.96], [-0.0, 9.48, 10.08], [1.55, 7.95, 10.26], [0.0, 9.72, 12.26], [1.55, 8.19, 12.45], [0.0, 6.66, 12.64], [1.56, 8.42, 14.66], [0.01, 6.89, 14.82], [-0.0, 10.96, 14.94], [0.02, 7.06, 17.01], [-1.54, 5.57, 17.1], [-3.1, 4.1, 17.28], [-1.55, 6.68, 7.7], [3.1, 5.23, 7.66], [1.55, 3.74, 7.96], [3.1, 5.38, 9.96], [1.55, 3.86, 10.08], [-1.55, 7.95, 10.26], [1.55, 4.1, 12.26], [-1.55, 8.19, 12.45], [-3.1, 6.66, 12.64], [-1.55, 8.42, 14.66], [-3.11, 6.89, 14.83], [1.56, 5.34, 14.93], [-3.11, 7.06, 17.02], [0.0, 11.17, 17.15], [3.09, 4.07, 17.36], [0.0, 1.06, 7.7], [0.0, 5.23, 7.66], [-1.55, 3.74, 7.96], [0.0, 5.38, 9.96], [-1.55, 3.86, 10.08], [-0.0, 2.33, 10.26], [-1.55, 4.1, 12.26], [0.0, 2.57, 12.45], [3.1, 6.66, 12.64], [-0.01, 2.79, 14.65], [3.1, 6.88, 14.82], [-1.55, 5.36, 14.92], [3.1, 7.02, 17.05], [1.55, 5.54, 17.13], [-0.0, 4.09, 17.26], [-0.22, 9.89, 30.72], [-3.26, 4.27, 28.46], [-1.64, 4.26, 26.23], [-0.01, 9.87, 24.02], [-3.06, 4.25, 21.72], [-3.75, 5.68, 19.42], [2.11, 8.48, 30.72], [-0.93, 2.86, 28.46], [0.69, 2.86, 26.23], [-2.34, 2.86, 23.98], [-0.68, 2.9, 21.75], [-1.44, 4.24, 19.45], [2.11, 2.86, 30.72], [-0.93, 8.48, 28.46], [0.69, 8.48, 26.23], [-2.34, 8.47, 23.99], [-0.67, 8.41, 21.8], [3.31, 4.25, 19.78], [-0.22, 7.08, 30.72], [1.4, 7.08, 28.46], [3.01, 7.07, 26.23], [-0.01, 7.05, 23.98], [1.65, 7.06, 21.72], [0.9, 8.39, 19.35], [2.11, 5.67, 30.72], [3.72, 5.67, 28.46], [-3.97, 5.67, 26.23], [2.32, 5.67, 24.02], [3.98, 5.72, 21.85], [3.3, 7.12, 19.55], [-2.55, 5.67, 30.72], [-0.93, 5.67, 28.46], [0.69, 5.67, 26.23], [-2.34, 5.67, 23.96], [-0.7, 5.68, 21.64], [-1.43, 7.11, 19.3], [-0.22, 4.27, 30.72], [1.4, 4.27, 28.46], [3.01, 4.26, 26.23], [-0.02, 4.28, 23.99], [1.61, 4.28, 21.79], [0.97, 5.66, 19.33], [-0.22, 1.46, 30.72], [-3.26, 7.08, 28.46], [-1.64, 7.07, 26.23], [0.0, 1.48, 24.01], [-3.01, 7.08, 21.69], [0.97, 2.88, 19.34]], "largest_force_eV_per_A": 0.027}, "run_times": ["structure search with the learned potential PET-MAD and D3 (93 atoms): 105 s on 16 vCPUs (AMD EPYC).", "r²SCAN+rVV10 relaxation of a slab in our DFT code, 3 runs (45 to 93 atoms): 30 to 109 s each on 16 vCPUs (AMD EPYC, Intel Xeon).", "r²SCAN+rVV10 single point of a slab in our DFT code, 3 runs (45 to 93 atoms): 45 to 490 s each on 16 vCPUs (AMD EPYC)."]}